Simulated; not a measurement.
{"series": "H₂ through openings in monolayer 1H-WSe₂", "what_changes": "the opening", "about": "These values are gathered from the members' own records, and the series may have further members that aren't given here. A pair of members is compared in the methods that have both. The methods disagree on it if two put it in opposite orders, each by more than any stated margin, and it's otherwise too close to tell if one is within that margin. Signs are counted likewise. A percentage is null where the mean size is within the margin. Agreement between methods doesn't show that they're right.", "quantities": [{"quantity": "the lowest unbonded minimum that was found at the opening before any hump of the way through, from above, over the free gas and the empty sheet (negative where it binds), in eV", "methods_and_checks": ["Plane-wave PAW DFT in VASP 6.6.1, on a neutral, free-standing sheet. r²SCAN+rVV10 (in TaS₂ and NbS₂, rev-vdW-DF2) relaxed the minima and paths, which the learned potential PET-MAD-S 1.6 proposed, and the other functionals are single points at its structures. Energies are static, with no zero-point terms. This kind missed four of its five marks against measurements, in r²SCAN+rVV10, one of them only for want of two rates. The barriers out of bilayer silica's cage for Ar, Kr and Xe are 1% under, 11% over and 22% over those that we infer from release temperatures on Ru (Zhong et al., Adv. Funct. Mater. 29, 1806583), so their rise from Ar to Xe is 57% too steep. Ten wells on graphene are 19% deeper in all than values scaled from graphite's, and neon's twice as deep. Three wells' heights are within 4%. Of twelve measured limits on rates through perfect sheets, ten are met, and for two we have no rate. We found no measured barrier for a known vacancy, boundary or hole, so those are unchecked. The search can miss a lower path or minimum. Eight random cases were searched again, harder and from another seed: seven gave the same within 2 meV, and one a top 16% higher. In cells 1.8 times as large, three cases on graphene and h-BN had tops and wells within 7%. The other functionals are at the main one's lattice constant, so part of their spread is strain. In graphene and h-BN, RPBE gains about 0.8 eV for each Å by which the sheet's bonds lengthen in all, which can be most of a low barrier, and rev-vdW-DF2 a third of that. On the chalcogenides that turns the relaxations' noise into up to 0.01 eV, or all of helium's well. "], "members": [{"member": "no defect", "r²SCAN+rVV10": -0.034, "HSE06+D3(BJ)": -0.051, "rev-vdW-DF2": -0.063, "RPBE+D3(0)": -0.083}, {"member": "one Se vacancy in the upper face", "r²SCAN+rVV10": -0.076, "HSE06+D3(BJ)": -0.116, "rev-vdW-DF2": -0.087, "RPBE+D3(0)": -0.119}, {"member": "two Se vacancies, one in each face and as close as they can be", "r²SCAN+rVV10": -0.076, "HSE06+D3(BJ)": -0.115, "rev-vdW-DF2": -0.088, "RPBE+D3(0)": -0.118}], "agreement": {"margin": 0.02, "all methods": {"on_each_member's_sign": {"agree": 3, "disagree": 0}, "on_each_pair's_order": {"agree": 2, "disagree": 0, "too_close_to_tell": 1}}, "HSE06+D3(BJ) against r²SCAN+rVV10": {"on_each_member's_sign": {"agree": 3, "disagree": 0}, "on_each_pair's_order": {"agree": 2, "disagree": 0, "too_close_to_tell": 1}, "mean_difference": -0.032, "mean_absolute_difference_as_percent_of_the_mean_size": 51.6, "mean_absolute_difference_in_changes_between_members_as_percent_of_their_mean_size": 54.8}, "rev-vdW-DF2 against r²SCAN+rVV10": {"on_each_member's_sign": {"agree": 3, "disagree": 0}, "on_each_pair's_order": {"agree": 2, "disagree": 0, "too_close_to_tell": 1}, "mean_difference": -0.0173, "mean_absolute_difference_as_percent_of_the_mean_size": 28.0, "mean_absolute_difference_in_changes_between_members_as_percent_of_their_mean_size": 42.9}, "RPBE+D3(0) against r²SCAN+rVV10": {"on_each_member's_sign": {"agree": 3, "disagree": 0}, "on_each_pair's_order": {"agree": 2, "disagree": 0, "too_close_to_tell": 1}, "mean_difference": -0.0447, "mean_absolute_difference_as_percent_of_the_mean_size": 72.0, "mean_absolute_difference_in_changes_between_members_as_percent_of_their_mean_size": 16.7}}}]}